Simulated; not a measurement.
{"formula": "C12H8Br2MnN4", "space_group": "Pnnm", "property": "band gap", "method": {"name": "HSE06, without phonons or spin–orbit coupling", "program": "dft", "known_error": "We have no test on such magnets, and in our tests on 44 magnetic insulators of 3d metals HSE06 missed the measured gap by 0.7 eV on average."}, "notes": ["Whether the gap is direct is judged in the zone of the magnetic cell, which is twice as large as the crystal's primitive cell and folds its bands.", "Excitations within a partly filled d shell can absorb light far below this gap.", "The remaining notes are on the crystal's structure and ground state.", "r²SCAN+rVV10 can choose the wrong magnetic order, or give one to a crystal that really has none."], "values": {"band_gap_eV": 2.77, "gap_type": "indirect", "least_direct_gap_eV": 2.82}, "structure": {"cell": {"a": 7.034, "b": 27.016, "c": 3.757}, "sites": [["Mn", "2a", 0, 0, 0], ["C", "4g", -0.0037, 0.2032, 0], ["C", "4g", 0.0423, 0.1147, 0], ["C", "4g", 0.1221, 0.162, 0], ["C", "4g", 0.3201, 0.1669, 0], ["C", "4g", 0.3371, 0.0783, 0], ["C", "4g", 0.4273, 0.1239, 0], ["N", "4g", 0.1151, 0.7653, 0], ["N", "4g", 0.1474, 0.0737, 0], ["H", "4g", 0.1103, 0.8904, 0], ["H", "4g", 0.3848, 0.2031, 0], ["H", "4g", 0.418, 0.0442, 0], ["H", "4g", 0.4191, 0.8746, 0], ["Br", "4g", 0.2604, 0.4669, 0]], "relaxed_in": "r²SCAN+rVV10", "starting_structure": "a measured one from the Crystallography Open Database"}, "ground_state": {"method": "r²SCAN+rVV10", "program": "dft", "energy_above_hull_meV_per_atom": 280, "band_gap_eV": 1.66, "magnetic_order": "antiferromagnetic"}, "notes_on_the_results": {"notes": ["The remaining notes are on the crystal's structure and ground state.", "Its volume ends 5% smaller than in the measured structure from which it began. The calculation leaves out thermal and zero-point expansion."]}, "run_times": {"this_property": ["HSE06 single point with band energies (108 atoms, 9 k-points, bands at 3 k-points, spin-polarised): 3.0 min on 32 vCPUs (AMD EPYC)."]}}